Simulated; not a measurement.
{"formula": "Ca6Tl5Sn", "space_group": "Cmmm", "property": "Bader charges", "method": {"name": "r²SCAN, with Bader's analysis of the density", "program": "our DFT code", "known_error": "In our tests on over 100 crystals, our DFT code's and VASP's mean charges of an element differed by 0.01 e in the median, and by about 0.3 e at most, in perchlorates, where our DFT code's match a calculation with all the electrons."}, "notes": ["Sites are numbered by element in the order of the structure's list, and are given only where an element's atoms differ by 0.05 e or more.", "A Bader charge is not an oxidation state: in a salt it's usually smaller, and in an alloy it also counts how the atoms share the space.", "Our own script averages the atoms' charges, and gives any maximum of the density on a bond between two like atoms of a non-metal or metalloid to those atoms.", "Electrons between the atoms, as in an electride, count as an atom's unless the density has a maximum there.", "The values leave out spin–orbit coupling."], "structure": {"cell": {"a": 5.467, "b": 16.433, "c": 7.664}, "sites": [["Ca", "4k", 0, 0, 0.2541], ["Ca", "8n", 0, 0.3352, 0.2497], ["Tl", "2b", 0.5, 0, 0], ["Tl", "4i", 0, 0.167, 0], ["Tl", "4j", 0, 0.1725, 0.5], ["Sn", "2c", 0.5, 0, 0.5]], "relaxed_in": "r²SCAN", "starting_structure": "a calculated one from the Alexandria database"}, "values": {"mean_charges_e": {"Ca": 1.33, "Tl": -1.27, "Sn": -1.67}, "charges_of_unlike_sites_e": {"Tl1": -1.25, "Tl2": -1.31, "Tl3": -1.23}, "mean_basin_volumes_Å3": {"Ca": 15.6, "Tl": 41.1, "Sn": 45.1}}, "ground_state": {"method": "r²SCAN", "program": "our DFT code", "energy_above_hull_meV_per_atom": 9, "magnetic_order": "none"}, "run_times": {"this_property": ["Our DFT code, r²SCAN single point with Bader charges (12 atoms, 270 k-points): 13 s on 16 vCPUs (Intel Xeon)."]}}